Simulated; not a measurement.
{"formula": "SbTeBr", "space_group": "P3m1", "property": "refractive index and optical absorption", "method": {"name": "r²SCAN+rVV10 by independent particles, moved to HSE06's gap, without excitons, local fields, phonons or spin–orbit coupling", "program": "dft", "known_error": "In our tests on 54 crystals with direct gaps over 1.2 eV, it missed the refractive index measured below the gap by 3% on average, while Abbe numbers were about a quarter too high, and absorption near the edge was often only half the measured."}, "notes": ["Local fields would lower the index and the absorption most for light polarised perpendicular to its layers. In our tests on four layered semiconductors, that index less the one within the layers was 0.2 to 0.6 too high, so a large birefringence may be half the real one, and a small one many times too small or of the wrong sign. If p, d or f levels of Sb and Te form a band edge, spin–orbit coupling mixes them, which can brighten a weak or forbidden transition, though not one that parity forbids, and can shrink the spread between polarisations.", "The onsets share the error of HSE06's gap. In our tests on 150 semiconductors to which it gave 1 to 4 eV, HSE06 missed the measured gap by 0.3 eV on average, and was up to about 1 eV too narrow in ionic ones.", "The remaining notes are on the crystal's structure and ground state.", "With spin–orbit coupling a gap in r²SCAN+rVV10 is usually too narrow, so it needn't be nearer the real one than the gap without."], "caution": "Some of these results are doubtful; see the notes after them.", "values": {"refractive_index_at_long_wavelengths": 3.39, "electronic_permittivity": 11.5, "refractive_index_at_589_nm": 4.3, "refractive_index_at_589_nm_by_polarisation": {"across c": 4.6, "along c": 3.62}, "birefringence_at_long_wavelengths": 0.313, "birefringence_at_589_nm": 0.989, "abbe_number": null, "onset_of_direct_absorption_at_1_per_μm_eV": 1.57, "onset_above_band_gap_eV": 0.31, "onset_of_direct_absorption_at_10_per_μm_eV": 1.99, "direct_absorption_at_589_nm_per_μm": 13, "efficiency_of_an_ideal_solar_cell_0.5_μm_thick_by_direct_absorption_percent": 25.8}, "structure": {"cell": {"a": 4.18, "c": 6.572}, "sites": [["Sb", "1a", 0, 0, 0], ["Te", "1b", "1/3", "2/3", 0.2598], ["Br", "1c", "2/3", "1/3", 0.7159]], "relaxed_in": "r²SCAN+rVV10", "starting_structure": "a calculated one, made by putting other elements into a structure from the Materials Project or the Crystallography Open Database and relaxing it with the learned potential PET-OMat"}, "ground_state": {"method": "r²SCAN+rVV10", "program": "dft", "energy_above_hull_meV_per_atom": 0, "magnetic_order": "none"}, "notes_on_the_results": {"notes": ["Every transition is moved up by 0.28 eV, which makes the least direct gap 1.26 eV, as in HSE06. That is also its band gap.", "The transition across r²SCAN+rVV10's least direct gap, at A, is weak: its Kane energy 2|p|²/m is 0.78 eV, as a mean over polarisations (0.00 across c and 2.3 along c). The first transition at that point whose mean Kane energy is 1 eV or more lies 0.69 eV higher.", "Direct absorption that is under 1 per μm, but can still matter in a thick piece, begins at the least direct gap of 1.26 eV.", "Some polarisation reaches 1 per μm at 1.36 eV, and at 1.64 eV all of them do, a spread of 0.28 eV. By axis, it is first reached at 1.64 eV across c and 1.36 eV along c.", "Up to 8 eV, the mean ε₂, smoothed by 0.1 eV, has peaks of 21 at 3.6 eV and 2.1 at 7.7 eV.", "Light of 589 nm lies above the direct gap, so the index there is the real part of a complex one, which we haven't tested and which can change fast with the wavelength. The mean index rises by 0.1660 from 656 to 486 nm, for an Abbe number of 19.9, which doesn't count, since the crystal absorbs at or near those wavelengths.", "Sunlight (AM1.5G) offers 37.1 mA/cm² above the band gap of 1.26 eV, of which a film 500 nm thick on a mirror, with no reflection at its front, absorbs 29.2. With only the radiative loss of a perfect absorber with that gap, a film's efficiency would be 25.8%.", "Spin–orbit coupling, which is left out, narrows the least direct gap by 0.26 eV, and may move the onsets by as much. A solar cell's efficiency could be far from this one.", "The remaining notes are on the crystal's structure and ground state.", "At its size, the gap in r²SCAN+rVV10 is typically 20 to 40% too narrow, by our tests, and can be under half the real one."]}, "run_times": {"this_property": ["HSE06 single point with band energies (3 atoms, 196 k-points, bands at 3 k-points): 21 s on 16 vCPUs (AMD EPYC).", "r²SCAN+rVV10 single point with independent-particle optics (3 atoms, 450 k-points, 37 bands, k·p interpolation between the k-points): 22 s on 4 vCPUs (Intel Xeon).", "r²SCAN+rVV10 single point with independent-particle optics (3 atoms, 450 k-points, 1 k-point for the optics, 6 empty bands): 15 s on 4 vCPUs (Intel Xeon).", "Together these used 8.1 vCPU-minutes."]}}